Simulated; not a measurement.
{"formula": "KLiWS4", "space_group": "P2_1/m", "property": "effective masses", "method": {"name": "r²SCAN+rVV10 without spin–orbit coupling or phonons, as the bare bands' conductivity masses, averaged over each edge's carriers at 300 K", "program": "The DFT code and BoltzTraP2 26.3.1", "known_error": "In our tests against HSE06 with spin–orbit coupling, r²SCAN's mean masses were 8% off for the electrons of 12 semiconductors and 13% off for the holes of nine, which were mostly too light."}, "notes": ["A carrier's mass is the harmonic mean over directions.", "The distance to the next band is the least at one k-point, among the states within 0.1 eV of the edge.", "Coordinates of k are in the reciprocal axes of the conventional cell.", "The remaining notes are on the crystal's structure and ground state.", "The gap in r²SCAN+rVV10 is typically 20 to 30% too narrow, by our tests."], "structure": {"cell": {"a": 6.048, "b": 7.052, "c": 8.661, "beta": 106.62}, "sites": [["K", "2e", 0.2391, 0.25, 0.4115], ["Li", "2e", 0.2159, 0.25, 0.8704], ["W", "2e", 0.6912, 0.25, 0.806], ["S", "2e", 0.8716, 0.25, 0.6175], ["S", "2e", 0.9458, 0.25, 0.0422], ["S", "4f", 0.4647, 0.0026, 0.7797]], "relaxed_in": "r²SCAN+rVV10", "starting_structure": "a calculated one from the Alexandria database"}, "values": {"electron_mass_mₑ": 1.3, "electron_masses_by_direction_mₑ": {"along b": 0.79, "at 8° from a": 1.1, "at 8° from the normal to the ab plane": 5.3}, "electron_density_of_states_mass_mₑ": 1.5, "effective_density_of_conduction_states_at_300_K_per_cm3": 4.7e+19, "conduction_bottom_at": "Γ", "distance_to_the_next_conduction_band_eV": 0.26, "hole_mass_mₑ": 1.4, "hole_masses_by_direction_mₑ": {"along b": 0.6, "at 20° from the normal to the bc plane": 2.7, "at 20° from c": 9.2}, "hole_density_of_states_mass_mₑ": 2.0, "effective_density_of_valence_states_at_300_K_per_cm3": 7.1e+19, "valence_top_at": "zone-boundary point k = (0.5, 0, −0.5)", "distance_to_the_next_valence_band_eV": 0.17}, "ground_state": {"method": "r²SCAN+rVV10", "program": "dft", "energy_above_hull_meV_per_atom": 65, "magnetic_order": "none"}, "run_times": {"this_property": ["r²SCAN+rVV10 single point with band energies, 5 runs (14 atoms, 24 k-points): from 9 s (bands at 50 k-points) to 36 s (bands at 320 k-points) on 16 vCPUs (Intel Xeon), summing to 1.8 min.", "BoltzTraP2, band interpolation and Boltzmann transport (14 atoms, 7 bands, 501 irreducible k-points): 4 s on 4 vCPUs (Intel Xeon).", "Together these used 30 vCPU-minutes."]}}